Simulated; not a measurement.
{"formula": "In3Se4", "space_group": "R-3m", "property": "electron–phonon coupling and superconductivity", "method": {"name": "Harmonic phonons and their coupling to the electrons by linear response in r²SCAN, without spin–orbit coupling, and then the isotropic Eliashberg equations, with an assumed μ* of 0.13, the conventional value (arXiv:cond-mat/9604124), which we take at the phonons' root mean square energy", "program": "dft", "known_error": "In our tests on 39 superconductors it gave 0.3 to 5.5 times the measured transition temperature, and typically 1.3 times, on 20 its λ was typically 1.5 times the value inferred from experiment, and a few metals that hardly superconduct, or don't, got transitions of up to 12 K."}, "notes": ["The mesh of phonons stands for a supercell 21 Å wide. The electrons' smearing of 0.4 eV, with which the phonons were calculated, can hide a weak charge-density wave. For the sums over the Fermi surface, the phonons and their coupling were interpolated onto a much denser mesh.", "Our own script gets the gap at 0 K, which is Δ and not 2Δ, from the isotropic transition by Mitrović's fit, the coherence length from that gap, and the penetration depth from λ and the plasma energy, as means over directions for a crystal without defects."], "values": {"electron_phonon_coupling_lambda": 0.72, "lambda_by_the_element_that_moves": {"In": 0.36, "Se": 0.36}, "three_lowest_branches_share_of_lambda_percent": 54, "most_strongly_coupled_share_of_the_zone_that_gives_half_of_lambda_percent": 29, "superconducting_temperature_K": 1.9, "superconducting_temperature_at_other_mu_star_K": {"0.10": 2.6, "0.16": 1.4}, "superconducting_temperature_anisotropic_K": 2.0, "superconducting_temperature_by_mcmillans_formula_K": 2.2, "superconducting_temperature_by_allen_and_dynes_formula_K": 2.2, "superconducting_gap_meV": 0.3, "gap_spread_percent": 59, "london_penetration_depth_nm": 78, "coherence_length_nm": 360, "sommerfeld_coefficient_with_phonon_enhancement_mJ_per_K2_per_mol_of_formula_units": 3.9, "states_of_both_spins_at_fermi_level_per_eV_per_atom": 0.14, "plasma_energy_eV": 3.3, "root_mean_square_fermi_speed_1e6_m_per_s": 0.89, "coupling_weighted_logarithmic_mean_phonon_energy_meV": 6.5, "coupling_weighted_root_mean_square_phonon_energy_meV": 9.1, "lambda_times_mean_square_phonon_energy_meV2": 60, "phonon_energy_below_which_half_of_lambda_lies_meV": 6.4, "highest_phonon_energy_meV": 26}, "structure": {"cell": {"a": 3.997, "c": 38.232}, "sites": [["In", "3a", 0, 0, 0], ["In", "6c", 0, 0, 0.4264], ["Se", "6c", 0, 0, 0.1271], ["Se", "6c", 0, 0, 0.2906]], "relaxed_in": "r²SCAN+rVV10", "starting_structure": "a calculated one from the Materials Cloud three-dimensional crystals database, as copied in the data set Massive Atomic Diversity"}, "ground_state": {"method": "r²SCAN+rVV10", "program": "dft", "energy_above_hull_meV_per_atom": 11, "magnetic_order": "none"}, "notes_on_the_results": {"notes": ["The values aren't for the structure given, but for the one to which it relaxes again in r²SCAN without dispersion forces, where its volume is 3.7% larger, its cell's proportions change by 2% and its atoms move by up to 0.11 Å.", "The anisotropic transition temperature is from equations that let the gap vary over the Fermi surface, and follow the density of states away from the Fermi level. At a quarter of that temperature, the middle 90% of the states at the Fermi level have gaps of 0.17 to 0.35 meV, a spread of 59% of their mean. Those gaps fall into two groups, with about 10% of the states near 0.17 and the rest near 0.33 meV.", "With an eighth of the points on the mesh for the Fermi surface, λ comes out within 1%, and the transition within 0.1 K. The full mesh's density of states is within 3% of the converged one. There were 2 runs, in which the phonons' mesh, the k-points and the Fermi surface's mesh stood for supercells of the following widths. At 16, 32 and 96 Å, some phonons came out imaginary between the calculated wavevectors. The run at 21, 42 and 125 Å gave this result. Since another run had very soft or imaginary phonons, the crystal may be nearly unstable, and the result is rougher than usual. At q = (0, 0, 1.5) and q = (0.5, 0, 0.5) in the reciprocal axes of the cell that is given, where a distortion would double the primitive cell, the phonons are merely interpolated, so an instability there could be missed. Plainly interpolated, some phonons would be imaginary, and only their correction on a finer mesh of k-points makes them real, so λ is rougher than usual."]}, "run_times": {"this_property": ["r²SCAN single point (7 atoms, 64 k-points): 5 s on 4 vCPUs (AMD EPYC).", "r²SCAN relaxation (7 atoms, 256 k-points, 6 steps): 15 s on 4 vCPUs (AMD EPYC).", "r²SCAN relaxation (7 atoms, 432 k-points, 5 steps): 11 s on 16 vCPUs (AMD EPYC).", "r²SCAN DFPT electron–phonon coupling with its ground state, Boltzmann resistivity and Eliashberg equations, stopped early after an imaginary phonon (7 atoms, 128 k-points, 16-point q-mesh): 60 min on 60 vCPUs (Intel Xeon).", "r²SCAN DFPT electron–phonon coupling with its ground state, Boltzmann resistivity and Eliashberg equations (7 atoms, 392 k-points, 49-point q-mesh, 10,584-point fine k- and q-mesh): 5.8 h on 60 vCPUs (Intel Xeon).", "Together these used 405 vCPU-hours."]}}